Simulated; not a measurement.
{"formula": "La2NCl2F", "space_group": "Ibam", "property": "Bader charges", "method": {"name": "r²SCAN, with Bader's analysis of the density", "program": "our DFT code", "known_error": "In our tests on over 100 crystals, our DFT code's and VASP's mean charges of an element differed by 0.01 e in the median, and by about 0.3 e at most, in perchlorates, where our DFT code's match a calculation with all the electrons."}, "notes": ["A Bader charge is not an oxidation state: in a salt it's usually smaller, and in an alloy it also counts how the atoms share the space.", "Our own script averages the atoms' charges, and gives any maximum of the density on a bond between two like atoms of a non-metal or metalloid to those atoms.", "The remaining notes are on the crystal's structure and ground state.", "The gap of a halide in r²SCAN is typically 25 to 35% too narrow, by our tests."], "values": {"mean_charges_e": {"La": 2.04, "N": -1.65, "Cl": -0.8, "F": -0.83}, "mean_basin_volumes_Å3": {"La": 20.0, "N": 14.2, "Cl": 27.7, "F": 12.7}}, "structure": {"cell": {"a": 5.943, "b": 13.885, "c": 5.923}, "sites": [["La", "8j", 0.2163, 0.0907, 0], ["N", "4a", 0, 0, 0.25], ["Cl", "8j", 0.228, 0.3166, 0], ["F", "4b", 0.5, 0, 0.25]], "relaxed_in": "r²SCAN", "starting_structure": "a calculated one, made by putting other elements into a structure from the Materials Project or the Crystallography Open Database and relaxing it with the learned potential PET-OMat"}, "ground_state": {"method": "r²SCAN", "program": "our DFT code", "energy_above_hull_meV_per_atom": 0, "magnetic_order": "none"}, "run_times": {"this_property": ["Our DFT code, r²SCAN single point with Bader charges (12 atoms, 147 k-points): 11 s on 4 vCPUs (AMD EPYC)."]}}